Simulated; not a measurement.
{"formula": "PtAs2", "space_group": "Pa-3", "property": "refractive index and optical absorption", "method": {"name": "r²SCAN by independent particles, moved to HSE06's gap, without excitons, local fields, phonons or spin–orbit coupling", "program": "dft", "known_error": "In our tests on 54 crystals with direct gaps over 1.2 eV, it missed the refractive index measured below the gap by 3% on average, while Abbe numbers were about a quarter too high, and absorption near the edge was often only half the measured."}, "notes": ["The onsets share the error of HSE06's gap. In our tests on nine compounds of Pd, Pt or Ir without moments, none an oxide, fluoride or chloride, HSE06 missed the measured gap by 0.3 eV on average, either way."], "caution": "Some of these results are doubtful; see the notes after them.", "structure": {"cell": {"a": 6.009}, "sites": [["Pt", "4a", 0, 0, 0], ["As", "8c", 0.384, 0.384, 0.384]], "relaxed_in": "r²SCAN", "starting_structure": "a measured one from the Crystallography Open Database"}, "values": {"refractive_index_at_long_wavelengths": 4.59, "electronic_permittivity": 21.1, "refractive_index_at_589_nm": 6.07, "abbe_number": null, "onset_of_direct_absorption_at_1_per_μm_eV": 1.44, "onset_above_band_gap_eV": 0.83, "onset_of_direct_absorption_at_10_per_μm_eV": 1.54, "direct_absorption_at_589_nm_per_μm": 40, "efficiency_of_an_ideal_solar_cell_0.5_μm_thick_by_direct_absorption_percent": 9.4}, "ground_state": {"method": "r²SCAN", "program": "dft", "energy_above_hull_meV_per_atom": 0, "magnetic_order": "none"}, "notes_on_the_results": {"notes": ["Every transition is moved up by 0.31 eV, which makes the least direct gap 1.43 eV, as in HSE06. The band gap in HSE06 is 0.62 eV, and without phonons nothing is absorbed between the two.", "The transition across r²SCAN's least direct gap, at R, is allowed: its Kane energy 2|p|²/m is 4.9 eV, as a mean over polarisations. Several states lie at each end, and the Kane energy is summed over those at one end.", "Up to 8 eV, the mean ε₂, smoothed, has peaks of 27 at 3.2 eV and 9.1 at 6.5 eV.", "Light of 589 nm lies above the direct gap, so the index there is the real part of a complex one, which we haven't tested and which can change fast with the wavelength. The index doesn't rise from 656 nm to 486, where it is 5.47 and 4.96, so it has no Abbe number.", "Sunlight (AM1.5G) offers 61.7 mA/cm² above the band gap of 0.62 eV, of which a film 500 nm thick on a mirror, with no reflection at its front, absorbs 31.0. With only the radiative loss of a perfect absorber with that gap, a film's efficiency would be 9.4%. That counts only direct absorption. With so indirect a gap a real film also absorbs with a phonon's help, as silicon does, and could be far more efficient.", "Spin–orbit coupling, which is left out, narrows the least direct gap by 0.07 eV, and may move the onsets by as much.", "The remaining notes are on the crystal's structure and ground state.", "In r²SCAN, a gap as narrow as this crystal's is often half the real one, or less."]}, "run_times": {"this_property": ["HSE06 single point with band energies (12 atoms, 5×5×5 k-mesh, bands at 3 k-points): 2.5 min on 16 vCPUs (AMD EPYC).", "r²SCAN single point with independent-particle optics, 2 runs (12 atoms, 250 k-points): 22 s (1 k-point for the optics, 37 empty bands) and 11 min (64 empty bands) on 4 vCPUs (AMD EPYC).", "Together these used 83 vCPU-minutes."]}}